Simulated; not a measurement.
{"material": "amorphous In₆₂Al₃₈ oxide", "nominal_atomic_percent": {"Al": 15.2, "In": 24.8, "O": 60.0}, "how_its_cells_were_made": "The learned potential PET-MAD-S 1.6 cooled 6 melts of about 100 atoms (starting temperature 3400 to 3900 K) at 74 to 85 K/ps, with its pressure corrected to DFT's, to 45% of their starting temperature, and then to 300 K in a few ps. VASP, in r²SCAN+rVV10 without spin, then relaxed each glass's atoms and volume at 0 K. Springs kept the hot anions from pairing. So fast a quench leaves more disorder than a real glass has, and the composition may really crystallise or unmix.", "cell": "Number 2 of 6. One cell's values scatter about the glass's.", "atoms_in_the_cell": {"Al": 15, "In": 25, "O": 60}, "structure": {"method": "A learned potential's quench, last relaxed in r²SCAN+rVV10 by our DFT code.", "cubic_cell_side_angstrom": 10.848, "positions_angstrom": {"Al": [[7.5, 9.77, 2.97], [10.48, 2.7, 6.9], [5.46, 6.05, 1.31], [9.46, 3.74, 4.32], [3.76, 0.07, 8.51], [3.16, 1.12, 0.42], [5.62, 2.99, 1.08], [10.34, 10.36, 1.55], [6.92, 0.7, 8.38], [3.01, 6.8, 3.33], [1.79, 1.14, 3.15], [8.56, 0.83, 5.34], [8.09, 4.96, 6.5], [5.83, 10.59, 6.12], [7.89, 0.78, 0.43]], "In": [[1.17, 4.38, 3.36], [8.58, 6.6, 0.99], [3.61, 9.73, 3.67], [8.6, 3.32, 9.23], [7.07, 6.74, 8.98], [0.31, 0.52, 8.95], [2.04, 3.2, 8.98], [5.22, 3.54, 7.99], [4.56, 4.37, 4.35], [10.72, 5.69, 9.66], [0.71, 10.08, 5.96], [4.58, 9.06, 0.61], [10.49, 7.58, 3.68], [9.13, 9.05, 9.67], [10.75, 2.66, 0.96], [1.52, 8.31, 8.18], [3.61, 6.62, 9.26], [5.62, 1.09, 3.16], [2.67, 2.11, 6.1], [1.4, 7.75, 0.87], [8.37, 8.62, 6.08], [1.22, 5.83, 6.25], [3.18, 4.48, 0.66], [7.51, 6.32, 4.02], [4.77, 7.39, 6.22]], "O": [[4.91, 7.12, 0.06], [2.62, 10.01, 7.54], [2.53, 8.41, 10.03], [10.72, 9.57, 8.03], [7.87, 4.26, 4.84], [9.68, 1.76, 8.24], [3.72, 4.47, 9.16], [0.88, 1.21, 6.82], [3.22, 0.62, 2.14], [4.08, 2.6, 0.32], [8.58, 5.32, 10.05], [8.44, 6.57, 5.89], [1.95, 5.88, 10.61], [9.54, 10.25, 5.49], [10.1, 3.47, 2.75], [4.04, 5.64, 2.31], [6.76, 6.7, 2.16], [9.36, 4.12, 7.36], [7.58, 7.96, 10.66], [2.12, 2.55, 4.16], [5.28, 3.1, 2.87], [10.74, 4.83, 4.96], [5.65, 5.98, 4.98], [0.57, 7.95, 5.48], [0.36, 0.92, 2.13], [0.3, 6.62, 7.95], [10.43, 10.36, 10.65], [7.34, 0.65, 6.62], [5.26, 7.36, 8.23], [6.8, 4.96, 7.73], [1.78, 3.37, 1.63], [7.68, 10.79, 9.75], [8.89, 2.2, 0.18], [0.19, 8.94, 2.21], [5.38, 10.76, 7.85], [8.18, 8.25, 8.06], [8.3, 8.46, 3.81], [3.59, 7.92, 4.58], [9.6, 2.25, 5.34], [4.03, 10.73, 10.31], [1.7, 1.46, 10.28], [0.18, 3.68, 9.92], [5.73, 9.81, 2.42], [10.35, 7.41, 10.78], [2.7, 5.39, 4.57], [8.54, 10.44, 1.65], [4.48, 3.22, 6.06], [9.33, 6.1, 2.83], [5.83, 4.58, 0.47], [7.45, 0.42, 4.0], [6.68, 2.37, 8.88], [4.67, 0.35, 4.92], [1.35, 6.5, 2.68], [2.86, 6.85, 7.23], [3.48, 1.82, 8.14], [1.86, 10.68, 4.34], [1.28, 3.69, 7.08], [3.18, 8.35, 2.06], [6.22, 8.94, 5.77], [6.46, 1.46, 1.18]]}}, "density": {"method": "The volume that VASP's r²SCAN+rVV10 gave after the learned potential's quench.", "known_error": "It was 4% from the measured density (root mean square) in 45 oxide glasses and dense films.", "g_per_cm3": 5.51}, "thermal_conductivity": {"method": "Calculated by the harmonic theory of Allen and Feldman, in r²SCAN+rVV10 without spin, by our plane-wave PAW DFT code. That relaxed the cell's atoms again at its volume, to 0.003 eV/Å, and found its force constants by perturbation theory, at 500 eV and Γ. They were interpolated to 4×4×4 wavevectors, with the long-ranged forces of the Born charges. A mode's diffusivity sums its couplings to the others by the heat flux, and we gave that sum's delta function a Gaussian's standard deviation of 1.2 meV, which is four spacings of the lower half of the modes. The modes have Bose–Einstein statistics, and the structure is frozen at every temperature. Anharmonicity, the long free paths of sound waves, any electrons' heat and a film's interfaces are left out.", "known_error": "It usually reads low, and it failed its check on films. For about 55 bulk oxide glasses at room temperature, it gave a median 0.8 of the measured value, and 0.65 to 1.1 for eight in ten. About a quarter of those were measured as diffusivities, which we multiplied by our own heat capacities. For 19 oxide and nitride films the median was 0.8 too, but that range was 0.5 to 1.6, and it predicted the changes between one laboratory's films no better than assuming none. In–Zn and In–Ga–Zn oxides read 0.45 to 0.75, and no oxide of Hf or Zr could be checked. Other temperatures are nearly unchecked, and the cold values can be much lower still, as Si₃N₄'s was at 100 K.", "at_300_k_w_per_m_k": 0.765, "along_x_y_and_z_at_300_k_w_per_m_k": [0.724, 0.717, 0.853], "by_temperature_w_per_m_k": {"100 K": 0.404, "150 K": 0.546, "200 K": 0.645, "250 K": 0.716, "300 K": 0.765, "400 K": 0.826, "500 K": 0.86, "600 K": 0.88}}, "dielectric_response": {"method": "Perturbation theory in r²SCAN+rVV10 by our DFT code, on a shifted 2×2×2 mesh, with the ions' part from the harmonic modes at Γ. One soft mode can dominate that part in a cell.", "known_error": "These weren't themselves checked against measurements. In 356 oxide cells both constants were a median 2% above those of a method in VASP, whose static constant erred by about 25% against measured oxides. That one was 1.6 to 1.8 times too high for five of nine films with much La or Zr, and only 0.4 to 0.6 of the four highest measured constants, those of Nb₂O₅, SrTa₂O₆, LaLuO₃ and a bismuth borate.", "electronic_dielectric_constant": 3.74, "static_dielectric_constant": 12.8, "mean_born_charges_e": {"Al": 2.78, "In": 3.16, "O": -2.01}}, "run_times": ["r²SCAN+rVV10 relaxation, perturbation theory with a field and Allen–Feldman sums in our DFT code (100 atoms): 545 s on 16 vCPUs (AMD EPYC)."]}